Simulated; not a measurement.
{"formula": "KLi2AcBi2", "space_group": "P-3m1", "property": "spin–orbit splittings at the band edges", "method": {"name": "r²SCAN with spin–orbit coupling", "program": "dft", "known_error": "In our tests on 11 semiconductors with no atom heavier than tellurium, r²SCAN's split-off energies were typically 5% under the measured ones (in Carrier and Wei, arXiv:cond-mat/0403409), while its gaps are usually too narrow, and its spin splittings have had only one test against measurement (Sakano et al., arXiv:1205.3005)."}, "notes": ["The bands, and so the gap, were made self-consistent with spin–orbit coupling, with no atom moved.", "The crystal has an inversion, which with time reversal keeps every level twofold, so no band's spins are split.", "The remaining notes are on the crystal's structure and ground state.", "Without spin–orbit coupling, the gap in r²SCAN+rVV10 of a compound of Pb, Bi or Po can be far wider than the real one, as it is in PbTe and Bi₂Te₃.", "With spin–orbit coupling a gap in r²SCAN+rVV10 is usually too narrow, so it needn't be nearer the real one than the gap without."], "caution": "Some of these results are doubtful; see the notes after them.", "structure": {"cell": {"a": 4.893, "c": 9.051}, "sites": [["K", "1a", 0, 0, 0], ["Li", "2d", "1/3", "2/3", 0.237], ["Ac", "1b", 0, 0, 0.5], ["Bi", "2d", "1/3", "2/3", 0.7263]], "relaxed_in": "r²SCAN+rVV10", "starting_structure": "a calculated one from the Alexandria database"}, "values": {"r²SCAN_gap_without_the_coupling_eV": 0.95, "r²SCAN_gap_with_the_coupling_eV": 0.4, "valence_top_at": "Γ", "conduction_bottom_at": "L", "valence_spin_splitting_meV": 0, "valence_spin_splitting_coefficient_α_eV_Å": 0, "conduction_spin_splitting_meV": 0, "conduction_spin_splitting_coefficient_α_eV_Å": 0}, "ground_state": {"method": "r²SCAN+rVV10", "program": "dft", "energy_above_hull_meV_per_atom": 0, "magnetic_order": "none"}, "notes_on_the_results": {"notes": ["In so narrow a gap the coupling may have inverted the bands, which this calculation doesn't check.", "Without the coupling, the valence edge at Γ has three levels within 127 meV. With it, the second pair of levels there lies 127 meV lower than the first, and the third 1.28 eV lower. The closest fit to one threefold level has a split-off energy of 1.22 eV. That doesn't count as a value, since without the coupling another level lies 1.05 eV lower, and the coupling here may be strong enough to mingle the two.", "Without the coupling, the conduction edge isn't a threefold level that lies clear of the other bands, so it gets no split-off energy."]}, "run_times": {"this_property": ["r²SCAN single point, 2 runs (6 atoms): 6 s (75 k-points) and 13 s (243 k-points) on 4 vCPUs (Intel Xeon).", "r²SCAN single point with band energies, 2 runs (6 atoms, 196 k-points): 15 s (bands at 26 k-points) and 46 s (bands at 111 k-points) on 4 vCPUs (Intel Xeon).", "r²SCAN+SOC single point with band energies (6 atoms, 108 k-points, with a search for the band edges over many further k-points): 32 s on 16 vCPUs (AMD EPYC).", "Together these used 14 vCPU-minutes."]}}